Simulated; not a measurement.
{"formula": "Ni5ZnSe", "space_group": "P4/mmm", "property": "band gap", "method": {"name": "HSE06, without phonons or spin–orbit coupling", "program": "dft", "known_error": "In our tests HSE06 closed several narrow gaps, of up to 0.3 eV, and an optical one of 0.75 eV. A zero can also be false where the real crystal has a lower symmetry."}, "notes": ["The calculation keeps the crystal's symmetry, so it could miss a gap that needs orbitals or charges to order, or atoms to pair."], "structure": {"cell": {"a": 3.582, "c": 6.555}, "sites": [["Ni", "1a", 0, 0, 0], ["Ni", "4i", 0, 0.5, 0.2655], ["Zn", "1c", 0.5, 0.5, 0], ["Se", "1b", 0, 0, 0.5]], "relaxed_in": "r²SCAN", "starting_structure": "a calculated one from the Alexandria database"}, "values": {"band_gap_eV": 0.0}, "ground_state": {"method": "r²SCAN", "program": "dft", "energy_above_hull_meV_per_atom": 132, "band_gap_eV": 0.0, "magnetic_order": "none"}, "run_times": {"this_property": ["HSE06 single point with band energies (7 atoms, 216 k-points, bands at 11 k-points): 18 s on 16 vCPUs (AMD EPYC).", "HSE06 single point (7 atoms, 216 k-points): 12 s on 16 vCPUs (AMD EPYC).", "Together these used 8.0 vCPU-minutes."]}}